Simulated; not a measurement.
{"formula": "VMoF6", "space_group": "Fm-3m", "property": "effective masses", "method": {"name": "r²SCAN+U without spin–orbit coupling or phonons, as the bare bands' conductivity masses, averaged over each edge's carriers at 300 K", "program": "The DFT code and BoltzTraP2 26.3.1"}, "notes": ["The distance to the next band is the least at one k-point, among the states within 0.1 eV of the edge.", "The masses are averaged over magnetic domains.", "A density-of-states mass is that of one band with both spins which would hold as many carriers.", "The moments are held in their order, which a real crystal may have lost at 300 K. Another order, even of nearly the same energy, can halve or double a heavy mass.", "These masses can depend strongly on the U, and with the same U two codes differed by a quarter in one of our tests. Real carriers in such a crystal may hop as small polarons, which are left out.", "The remaining notes are on the crystal's structure and ground state.", "The gap in r²SCAN+U may be too narrow, but a U on Mo or W can also open a gap in a crystal that is really a metal.", "r²SCAN+U can choose the wrong magnetic order, or give one to a crystal that really has none."], "caution": "Some of these results are doubtful; see the notes after them.", "values": {"electron_mass_mₑ": 4.1, "electron_density_of_states_mass_mₑ": 2.2, "effective_density_of_conduction_states_at_300_K_per_cm3": 8.3e+19, "conduction_bottom_at": "Γ", "distance_to_the_next_conduction_band_of_its_spin_eV": 1.62, "distance_to_the_conduction_bottom_of_the_other_spin_eV": 1.36, "hole_mass_mₑ": 13, "hole_density_of_states_mass_mₑ": 13, "effective_density_of_valence_states_at_300_K_per_cm3": 1.2e+21, "valence_top_at": "X", "distance_to_the_next_valence_band_of_its_spin_eV": 0.0, "distance_to_the_valence_top_of_the_other_spin_eV": 0.29}, "structure": {"cell": {"a": 7.98}, "sites": [["V", "4a", 0, 0, 0], ["Mo", "4b", 0.5, 0.5, 0.5], ["F", "24e", 0.2424, 0, 0]], "relaxed_in": "r²SCAN+U (U = 1 eV on V and 2.7 eV on Mo)", "starting_structure": "a calculated one, made by putting other elements into a structure from the Materials Project or the Crystallography Open Database and relaxing it with the learned potential PET-OMat"}, "ground_state": {"method": "r²SCAN+U", "program": "dft", "energy_above_hull_meV_per_atom": 27, "magnetic_order": "ferrimagnetic"}, "notes_on_the_results": {"notes": ["HSE06 puts the valence top in the other spin, so the holes' masses may differ from these.", "The remaining notes are on the crystal's structure and ground state.", "The crystal lies 27 meV per atom above another structure of this formula, one built by analogy with a form of CrMoF₆, in space group R-3."], "on_the_method": {"known_error": "We have no test on magnets or on bands as narrow as its electrons' and holes', whose masses depend strongly on the functional and the U, and whose real carriers often hop as small polarons."}}, "run_times": {"this_property": ["r²SCAN+U single point with band energies (8 atoms, 7×7×7 k-mesh, bands at 49 k-points, spin-polarised): 25 s on 4 vCPUs (Intel Xeon).", "r²SCAN+U single point with band energies, 3 runs (8 atoms, 7×7×7 k-mesh, spin-polarised): from 11 s (bands at 291 k-points) to 17 s (bands at 320 k-points) on 16 vCPUs (Intel Xeon), summing to 45 s.", "BoltzTraP2, band interpolation and Boltzmann transport (8 atoms, 6 bands, 300 irreducible k-points): 6 s on 4 vCPUs (AMD EPYC).", "Together these used 14 vCPU-minutes."]}}